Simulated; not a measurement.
{"formula": "Sc4AgAu2Ga", "space_group": "R-3m", "property": "Mössbauer parameters", "of": {"nucleus": "197Au"}, "method": {"name": "r²SCAN", "program": "dft", "known_error": "Those of linear gold(I) were 11 to 38% too small, and those of square-planar gold(III) up to 1.9 mm/s off, most of all where the measured one is near zero."}, "notes": ["Spin–orbit coupling is left out, which can move the gradients at and beside Au. In our tests it moved some heavy elements' by next to nothing, and Bi's in Bi₂Se₃ by over half.", "The line was fitted to shifts from −1.47 to +2.45 mm/s, so one outside that range may be further off."], "structure": {"cell": {"a": 4.783, "c": 23.471}, "sites": [["Sc", "6c", 0, 0, 0.1264], ["Sc", "6c", 0, 0, 0.3762], ["Ag", "3a", 0, 0, 0], ["Au", "6c", 0, 0, 0.2517], ["Ga", "3b", 0, 0, 0.5]], "relaxed_in": "r²SCAN", "starting_structure": "a calculated one from the Alexandria database"}, "values": {"sites": {"Au": {"isomer_shift_mm_per_s": null, "quadrupole_splitting_mm_per_s": 0.05, "Vzz_1e21_V_per_m2": 0.49, "asymmetry": 0, "Vzz_axis": "along c (towards a neighbouring Sc)"}}}, "ground_state": {"method": "r²SCAN", "program": "dft", "energy_above_hull_meV_per_atom": 20, "magnetic_order": "none"}, "notes_on_the_results": {"notes": ["The parameters are for atoms at rest. Velocities are for the γ ray of 77.3 keV. The splitting has the sign of eQVzz, for the ground level's tabulated quadrupole moment Q of +547 mb (Stone, IAEA, INDC(NDS)-0833, 2021).", "At Au the isomer shift comes out as +5.38 mm/s.", "At Au, a coarser mesh of k-points changes the quadrupole splitting by 0.01 mm/s.", "By Löwdin's projections in the DFT code, Au's d orbitals hold 9.58 electrons, and dxy + dx²−y² − (dxz + dyz)/2 − dz² is 0.00, with z along the axis of Vzz. These counts move charge from anions to cations, so they compare only between sites with like neighbours, and to about 0.03 electron. A positive imbalance makes Vzz more positive, but uneven p orbitals, which aren't counted, often outweigh it.", "The isomer shift is against a source in Pt, from the density at the nucleus by a straight line that is fitted to the measured shifts of 12 sites. It misses those by nearly a fifth of their range, so the shift isn't given as a value."]}, "run_times": {"this_property": ["r²SCAN single point with electric field gradients (8 atoms, 2,916 k-points): 69 s on 4 vCPUs (Intel Xeon).", "r²SCAN single point with electric field gradients on a coarser k-mesh as a check (8 atoms, 1,323 k-points): 93 s on 4 vCPUs (Intel Xeon).", "r²SCAN single point (8 atoms, 784 k-points): 14 s on 4 vCPUs (AMD EPYC).", "Together these used 12 vCPU-minutes."]}}